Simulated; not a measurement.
{"formula": "Zr4AlGe", "space_group": "P4/mcc", "property": "orbital make-up of the electronic states", "method": {"name": "r²SCAN, with Löwdin's projections of the states", "program": "our DFT code", "known_error": "In our tests on 61 crystals, our DFT code and VASP agreed within 0.05 eV on a centre and 1 point on a share nine times in ten, but another choice of orbitals often changes a share by 10 to 60% of itself, and typically moves a centre by 0.1 eV, or by 0.3 for an early metal's d and 0.7 for a metal's p."}, "notes": ["Our DFT code projects the states on free atoms' orbitals, made orthogonal by Löwdin's method, and our own script averages over energy, so counts and shares are approximate.", "A shell's centre is the mean energy of the middle 80% of its filled states, over all its element's atoms, and its marks are the means around their 10% and 90% points. Its count includes its share of the bonds, so a formally empty shell has one too.", "Energies are from the Fermi level, and states are counted down to −17 eV. A shell may have gaps between its marks, so its centre is a mean and needn't be a level. Weight in a distant band can pull a mark far out, and the centre too.", "Densities of states are of both spins, and are converged to about 5%, except beside narrow peaks and in dips. Those at the Fermi level are averaged over about 0.1 eV, so beside a steep edge they take in its tail.", "The rest of the states lies in shells that aren't named, such as most elements' outer s, or in no orbital, as between the atoms. Most metals' empty p shells aren't projected on, so their neighbours' counts and shares take in part of that weight."], "structure": {"cell": {"a": 6.727, "c": 5.439}, "sites": [["Zr", "8m", 0.1565, 0.3492, 0], ["Al", "2a", 0, 0, 0.25], ["Ge", "2c", 0.5, 0.5, 0.25]], "relaxed_in": "r²SCAN", "starting_structure": "a calculated one from the Alexandria database"}, "values": {"filled_shells": {"Zr 4d": {"electrons_per_atom": 3.1, "centre_eV": -1.19, "lower_mark_eV": -3.6, "upper_mark_eV": -0.3}, "Al 3p": {"electrons_per_atom": 2.4, "centre_eV": -1.95, "lower_mark_eV": -4.9, "upper_mark_eV": -0.4}, "Ge 4s": {"electrons_per_atom": 1.3, "centre_eV": -8.78, "lower_mark_eV": -10.4, "upper_mark_eV": -4.6}, "Ge 4p": {"electrons_per_atom": 3.0, "centre_eV": -2.77, "lower_mark_eV": -5.7, "upper_mark_eV": -1.0}}, "states_at_the_fermi_level_per_eV_per_atom": 0.75, "mean_states_per_eV_per_atom_in_ranges_from_the_fermi_level": {"−1.5 to 0 eV": 1.25, "−0.3 to 0 eV": 0.84, "0 to 0.3 eV": 0.59, "0 to 1.5 eV": 0.56}, "shares_at_the_fermi_level_percent": {"Zr 4d": 76, "Al 3p": 8, "Ge 4p": 4, "the rest": 11}, "states_at_the_fermi_level_per_eV_per_atom_of_its_element": {"Zr 4d": 0.86, "Al 3p": 0.37, "Ge 4s": 0.014, "Ge 4p": 0.17}}, "ground_state": {"method": "r²SCAN", "program": "our DFT code", "energy_above_hull_meV_per_atom": 21, "magnetic_order": "none"}, "notes_on_the_results": {"notes": ["Within 1.5 eV of the Fermi level the density of states, per eV and atom and averaged over about 0.1 eV, is highest (1.76) at −0.60 eV. It stays above half of that from −1.33 to −0.23 eV. Within 1.5 eV of the Fermi level it is lowest (0.36) at +0.50 eV."]}, "run_times": {"this_property": ["Our DFT code, r²SCAN single point with density of states (12 atoms, 252 k-points, 1,200-point k-mesh for the density of states): 24 s on 16 vCPUs (AMD EPYC)."]}}